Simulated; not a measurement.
{"formula": "PtSi3P2", "space_group": "P1", "property": "point defect", "of": {"defect": "Ge on P's site", "site": ["P", "1a", 0.4431, 0.682, 0.3273]}, "method": {"name": "r²SCAN supercell at one k-point, searched from several starting structures in PBEsol, corrected for its size, and set against HSE06's band edges", "program": "VASP 6.6.1, with our DFT code for the band edges and the permittivity, and pydefect 0.10.1 for the correction", "known_error": "Twenty-four acceptors' levels were 0.26 eV from measured ones on average, and mostly too deep; formation energies were 0.5 eV off for Schottky and Frenkel pairs, nearly all in halides, and a like calculation of neutral oxygen vacancies was 0.8 eV off."}, "notes": ["This method can miss carriers that trap themselves on low-spin Co in its oxides, so it may miss one on Pt here, and a shallow level may in truth be deep.", "Only the nearest neighbours are listed, so longer bonds may be left out."], "structure": {"cell": {"a": 4.868, "b": 5.502, "c": 8.104, "alpha": 91.51, "beta": 93.48, "gamma": 108.03}, "sites": [["Pt", "1a", 0, 0, 0], ["Pt", "1a", 0.1471, 0.283, 0.442], ["Si", "1a", 0.2045, 0.7375, 0.8379], ["Si", "1a", 0.3245, 0.0389, 0.2457], ["Si", "1a", 0.5012, 0.3092, 0.6743], ["Si", "1a", 0.7083, 0.6155, 0.1107], ["Si", "1a", 0.8134, 0.2471, 0.1961], ["Si", "1a", 0.8156, 0.8932, 0.5152], ["P", "1a", 0.339, 0.403, 0.9203], ["P", "1a", 0.4431, 0.682, 0.3273], ["P", "1a", 0.6423, 0.9778, 0.7593], ["P", "1a", 0.9427, 0.5554, 0.6046]], "relaxed_in": "r²SCAN", "starting_structure": "a calculated one from the Materials Project"}, "values": {"host_band_gap_eV": 1.02, "stable_charges": [0, -1], "transition_levels": [{"charges": "0/-1", "above_valence_band_eV": 0.01, "below_conduction_band_eV": 1.0, "kind": "shallow acceptor"}], "formation_energy_with_fermi_level_at_valence_band_top_eV": {"0": 1.0, "-1": 1.01}, "formation_energy_with_fermi_level_in_mid_gap_eV": 0.51, "growth_for_these_energies": {"favours_the_defect": "most", "chemical_potentials_from_elements_at_0_K_eV": {"Ge": 0.0, "P": -0.69}, "in_equilibrium_with": ["elemental Ge", "elemental Si", "solid PtSi from the Materials Project"]}}, "ground_state": {"method": "r²SCAN", "program": "our DFT code", "energy_above_hull_meV_per_atom": 0, "magnetic_order": "none"}, "notes_on_the_results": {"notes": ["Charges from +1 to −1 were calculated, in a supercell of 48 atoms whose images lie 9.7 Å apart. There, at one mean-value k-point, away from Γ, VASP relaxed ten defect structures with PBEsol, and then, with r²SCAN, the best at each charge that the defect held. A relaxation stops, often at its first step in the second functional, once it is predicted to gain under 4 meV more in the first or 8 meV in the second, and that gain is counted. One that runs out of steps may have up to 50 meV left. The size correction (after Kumagai and Oba) uses a static permittivity of 17.3 to 18.7 by axis. Of three sites it is on the one that is lowest at a charge of −1, by 0.14 and 0.27 eV in PBEsol. Its other charges were started only there, and on another site its levels may differ. Of the four sites that P has, only three were calculated.", "Aligned by the mean electrostatic potential, HSE06's valence-band top lies 0.24 eV below r²SCAN's, and its conduction-band bottom 0.06 eV above r²SCAN's, whose gap is 0.72 eV with the supercell's settings. These values leave out spin–orbit coupling, which narrows the ground state's gap by 0.02 eV. Unless it is said below, a deep level stays put while those edges move, so its depth changes by that edge's shift.", "The level (0/−1) is shallow: no deeper state of its hole was found by a search that began in PBEsol, and a hydrogen-like model with a calculated band mass of 0.35 free-electron masses binds it by roughly 0.014 eV.", "At a charge of −1, it has 3 Si at 2.35 to 2.40 Å and 1 Pt at 2.50 Å, where P had 3 Si at 2.29 to 2.33 Å and 1 Pt at 2.46 Å.", "The remaining notes are on the crystal's structure and ground state.", "At its size, the gap in r²SCAN is typically 20 to 40% too narrow, by our tests, and can be under half the real one."]}, "run_times": {"this_property": ["Our DFT code, r²SCAN single point (12 atoms, 48 k-points): 16 s on 4 vCPUs (AMD EPYC).", "Our DFT code, HSE06 single point with band energies (12 atoms, 80 k-points, bands at 7 k-points): 3.8 min on 16 vCPUs (AMD EPYC).", "Our DFT code, r²SCAN single point with band energies (12 atoms, 96 k-points, bands at 4 k-points): 19 s on 4 vCPUs (AMD EPYC).", "Our DFT code, r²SCAN DFPT Γ-point phonons, permittivity and Born charges with their ground state (12 atoms, 120 k-points, further k-points of its own for the field's response): 2.0 min on 16 vCPUs (AMD EPYC).", "pydefect, finite-size charge corrections, 9 runs: 2 to 3 s each on 4 vCPUs (AMD EPYC), summing to 21 s.", "Its runs, timed or not, include those on the perfect crystal, and any on an element, but not those behind its hull of competing phases."]}}